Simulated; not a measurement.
{"formula": "HfZrCuZn", "space_group": "P4mm", "property": "plasma frequency and Fermi velocity", "method": {"name": "r²SCAN", "program": "The DFT code and BoltzTraP2 26.3.1", "known_error": "In our tests on 28 metals, its plasma frequencies missed the measured ones by 13% in the median and were mostly too high, most of all in the magnets Fe and FeSn, at 1.7 and 2.6 times the measured."}, "notes": ["BoltzTraP2 interpolated the bands from 644 irreducible k-points. The sums over the Fermi surface are at 300 K, without spin–orbit coupling. The plasma frequency is Drude's, unscreened. All electrons are taken to have one mean free path λ, which isn't calculated. Correlations that make electrons heavier are left out.", "These are the figures of the magnetic order that is given, and can change much with that order."], "caution": "The crystal's structure or ground state is in some doubt; see the notes after the results.", "structure": {"cell": {"a": 3.249, "c": 6.662}, "sites": [["Hf", "1a", 0, 0, 0], ["Zr", "1a", 0, 0, 0.4866], ["Cu", "1b", 0.5, 0.5, 0.223], ["Zn", "1b", 0.5, 0.5, 0.7498]], "relaxed_in": "r²SCAN", "starting_structure": "a calculated one from the Alexandria database"}, "values": {"plasma_frequency_eV": 2.82, "rms_fermi_velocity_1e5_m_per_s": 2.73, "resistivity_times_mean_free_path_1e-16_ohm_m2": 20.3, "lowest_plasma_frequency_eV": 2.71, "highest_plasma_frequency_eV": 3.04, "resistivity_times_mean_free_path_along_best_axis_1e-16_ohm_m2": 18.3, "resistivity_times_mean_free_path_along_worst_axis_1e-16_ohm_m2": 21.4, "spin_polarisation_of_current_percent": -14}, "ground_state": {"method": "r²SCAN", "program": "dft", "energy_above_hull_meV_per_atom": 70, "magnetic_order": "ferromagnetic"}, "notes_on_the_results": {"notes": ["The plasma frequency is 2.71 eV in the ab plane and 3.04 along c, with a root mean square of 2.82.", "The resistivity times λ is 21.4 × 10⁻¹⁶ Ω m² in the ab plane and 18.3 along c, with a harmonic mean of 20.3.", "The mean plasma frequency is 1.86 eV for the majority spin and 2.13 eV for the minority spin, which add in squares. In these sums the two spins have 0.20 and 0.52 states per eV and atom, with root-mean-square velocities of 3.43 and 2.41 × 10⁵ m/s. With one relaxation time, the current's spin polarisation is 14%, in favour of the minority spin.", "The remaining notes are on the crystal's structure and ground state.", "DFT often gives a metal weak moments that the real one lacks, so this one's may not be real."]}, "run_times": {"this_property": ["r²SCAN single point with band energies, 5 runs (8 atoms, 1,536 k-points, spin-polarised): from 1.9 min to 2.6 min (both of those: bands at 320 k-points) on 16 vCPUs, summing to 11 min.", "BoltzTraP2, band interpolation and Boltzmann transport, 3 runs (8 atoms, 14 bands): from 7 s (99 irreducible k-points) to 8 s (644 irreducible k-points) on 4 vCPUs (AMD EPYC), summing to 22 s.", "Together these used 3.0 vCPU-hours."]}}